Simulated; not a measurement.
{"formula": "Mn2Ti3O8", "space_group": "C2/m", "property": "magnetocrystalline anisotropy and orbital moments", "method": {"name": "r²SCAN with spin–orbit coupling, in the projected form, by second variation", "program": "dft", "known_error": "On insulators with first-row d³ or high-spin d⁵ ions in our tests, it missed the measured anisotropy by up to 0.35 meV per magnetic atom. On eight of those in the DFT code, second variation missed by up to 0.13 meV, which was half of that crystal's measured value, and gave the wrong sign for one with a tiny anisotropy. r²SCAN has no unique form for spins that can tilt. On 60 random magnets with small cells, in the DFT code but with older PAW data and coarser k-meshes, the spin–orbit part in its multicollinear form, which we trust less, differed from the projected form's by a median of 21%, and had the other sign for 6. In the projected form, second variation came within 10% of self-consistent runs for 56 of the 58 of those that had both."}, "notes": ["These values belong to the calculated collinear order, which may well not be the real one, and another order would have others.", "The anisotropy is for 0 K, and includes the dipolar energy.", "An element's sites are numbered as they come in the structure.", "The remaining notes are on the crystal's structure and ground state.", "In our tests on oxides of divalent Mn or Ni, the gap in r²SCAN with a U was mostly too narrow, by up to 1.8 eV.", "r²SCAN+U can choose the wrong magnetic order, or give one to a crystal that really has none."], "caution": "Some of these results are doubtful; see the notes after them.", "values": {"anisotropy_constant_MJ_per_m3": 0.028, "anisotropy_energy_meV_per_magnetic_atom": 0.013, "easy_axis": "[1 0 0.17]", "hard_axis": "[0.14 0 1]", "direction_is_clear_of_the_known_error": false}, "structure": {"cell": {"a": 10.562, "b": 5.985, "c": 5.001, "beta": 111.04}, "sites": [["Mn", "4i", 0.2795, 0, 0.845], ["Ti", "2a", 0, 0, 0], ["Ti", "4h", 0, 0.2661, 0.5], ["O", "4i", 0.1042, 0, 0.413], ["O", "4i", 0.3953, 0, 0.5705], ["O", "8j", 0.1116, 0.2245, 0.9016]], "relaxed_in": "r²SCAN+U (U = 1.7 eV on Mn and 1.4 eV on Ti)", "starting_structure": "a calculated one from the Alexandria database"}, "ground_state": {"method": "r²SCAN+U", "program": "dft", "energy_above_hull_meV_per_atom": 35, "magnetic_order": "antiferromagnetic"}, "notes_on_the_results": {"notes": ["In the calculated order, spins are parallel out to 4.35 Å, and opposed in all of the Mn–Mn pairs at 4.44 Å and in all at 5.00 Å. The real crystal's pattern can be another.", "Spin–orbit coupling is added to the collinear state by second variation. In r²SCAN the spin moments within atomic spheres are Mn ±4.17, Ti1 ±0.03, O3 ±0.04 μB. This calculation leaves out the U, so its moments and gap differ from the ground state's. Without spin–orbit coupling, and on a rough k-mesh, the gap is about 1.5 eV.", "The easiest direction comes out as [1 0 0.17]. Spins along b cost 0.0128 meV per magnetic atom more, and along [0.14 0 1], the hardest, 0.1169. The barrier between the first two is K = 0.0277 MJ/m³. K is less than semilocal functionals usually miss by in an insulator, so which direction is easier isn't settled.", "In meV per magnetic atom, the energy along b less that along [1 0 0.17] is made of +0.0335 from spin–orbit coupling in second variation and −0.0207 from the dipolar fields between the atoms (without a sample's shape). Half the change in each element's spin–orbit energy is Mn +0.0373, Ti −0.0040, O +0.0006. That splits what two elements cause together equally between them, and would add up to the first part if second order were exact.", "Orbital moments projected on orthogonalised (Löwdin) atomic orbitals are all under 0.002 μB.", "The dipolar part is summed over the spin density of the run without spin–orbit coupling. It leaves out each atom's field on itself, taking an atom to be all the points that lie nearest to it. With touching spheres as the atoms, it would be −0.0248 meV per magnetic atom, in place of −0.0207.", "In its projected form, r²SCAN sees the spin density only along the direction that is being tested, so a tilt of the spins away from that direction has no exchange field.", "The finest k-mesh has 256 points, with a smearing of 0.05 eV. The directions are compared by their free energies at that smearing. The PAW data and the cutoff, of 594 eV, are the defaults of the DFT code."]}, "run_times": {"this_property": ["r²SCAN single point (26 atoms, 32 k-points, spin-polarised): 36 s on 4 vCPUs (Intel Xeon).", "NumPy and SciPy, dipolar sum over the spin density: 32 s on 4 vCPUs (Intel Xeon).", "r²SCAN single point with force-theorem magnetic anisotropy, continued from the converged state, 2 runs (26 atoms, 32 k-points, spin-polarised): 2.2 min and 5.6 min (256-point k-mesh for the non-self-consistent bands) on 4 vCPUs (Intel Xeon).", "Together these used 36 vCPU-minutes."]}}